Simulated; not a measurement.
{"formula": "La3FeWO6S3", "space_group": "P6_3/m", "property": "magnetocrystalline anisotropy and orbital moments", "method": {"name": "r²SCAN with spin–orbit coupling, in the projected form, by second variation, without the spins' canting", "program": "dft", "known_error": "On insulators with first-row d³ or high-spin d⁵ ions in our tests, it missed the measured anisotropy by up to 0.35 meV per magnetic atom. On eight of those in the DFT code, second variation missed by up to 0.13 meV, which was half of that crystal's measured value, and gave the wrong sign for one with a tiny anisotropy. r²SCAN has no unique form for spins that can tilt. On 60 random magnets with small cells, in the DFT code but with older PAW data and coarser k-meshes, the spin–orbit part in its multicollinear form, which we trust less, differed from the projected form's by a median of 21%, and had the other sign for 6."}, "notes": ["These values belong to the calculated collinear order, which may well not be the real one, and another order would have others.", "With so heavy an element, second variation can be a third off a self-consistent result.", "The anisotropy is for 0 K, and includes the dipolar energy. We haven't tested the orbital moments against measurements.", "The remaining notes are on the crystal's structure and ground state.", "r²SCAN can choose the wrong magnetic order, or give one to a crystal that really has none."], "caution": "Some of these results are doubtful; see the notes after them.", "values": {"anisotropy_constant_MJ_per_m3": -0.1, "anisotropy_energy_meV_per_magnetic_atom": -0.13, "easy_plane_at_right_angles_to": "c", "direction_is_clear_of_the_known_error": false, "orbital_moments_μB": {"spins along c": {"Fe": 0.033}, "spins along a": {"Fe": 0.036}}}, "structure": {"cell": {"a": 9.465, "c": 5.545}, "sites": [["La", "6h", 0.4082, 0.089, 0.25], ["Fe", "2b", 0, 0, 0], ["W", "2c", "1/3", "2/3", 0.25], ["O", "12i", 0.1633, 0.5285, 0.0262], ["S", "6h", 0.045, 0.8171, 0.25]], "relaxed_in": "r²SCAN", "starting_structure": "a calculated one from the Open Quantum Materials Database"}, "ground_state": {"method": "r²SCAN", "program": "dft", "energy_above_hull_meV_per_atom": 0, "magnetic_order": "antiferromagnetic"}, "notes_on_the_results": {"notes": ["In the calculated order, spins are opposed in all of the Fe–Fe pairs at 2.77 Å. The real crystal's pattern can be another.", "Spin–orbit coupling is added to the collinear state by second variation. In r²SCAN the spin moments within atomic spheres are Fe ±3.62 μB. Without spin–orbit coupling, and on a rough k-mesh, the gap is about 1.0 eV.", "The spins come out lying in the plane at right angles to c. Along c they cost 0.135 meV per magnetic atom more, so K = −0.101 MJ/m³, to within about 0.002 from the k-points and their smearing. In our tests on insulators semilocal functionals have missed by as much as this K, so which direction is easiest is in some doubt.", "In meV per magnetic atom, the energy along a less that along c is made of −0.047 from spin–orbit coupling in second variation and −0.088 from the dipolar fields between the atoms (without a sample's shape). Half the change in each element's spin–orbit energy is La +0.058, Fe −0.072, W +0.012, O +0.001, S −0.045. That splits what two elements cause together equally between them, and would add up to the first part if second order were exact.", "Orbital moments are means over a site's atoms, projected on orthogonalised (Löwdin) atomic orbitals, in second variation, and positive where parallel to the atom's spin.", "The dipolar part is summed over the spin density of the run without spin–orbit coupling. It leaves out each atom's field on itself, taking an atom to be all the points that lie nearest to it.", "In its projected form, r²SCAN sees the spin density only along the direction that is being tested, so a tilt of the spins away from that direction has no exchange field. Symmetry lets the spins cant when they lie along some of these directions. The projected form leaves out the energy of that canting, which can exceed the whole anisotropy, and reverse its sign. Second variation in the multicollinear form, which includes canting but can also give an ion a false anisotropy, above all one of spin ½, would make the whole energy along a less that along c −0.041 meV per magnetic atom, in place of −0.135.", "The finest k-mesh has 360 points, with a smearing of 0.05 eV. The directions are compared by their free energies at that smearing. The PAW data and the cutoff, of 594 eV, are the defaults of the DFT code.", "The remaining notes are on the crystal's structure and ground state.", "Without a U, the gap in r²SCAN of a compound with moments on an open d shell can be several times too narrow."]}, "run_times": {"this_property": ["r²SCAN single point, 2 runs (28 atoms, spin-polarised): 33 s (36 k-points) and 36 s (45 k-points) on 8 vCPUs (Intel Xeon).", "NumPy and SciPy, dipolar sum over the spin density: 31 s on 8 vCPUs (Intel Xeon).", "r²SCAN single point with force-theorem magnetic anisotropy, continued from the converged state, 2 runs (28 atoms, 45 k-points, 360-point k-mesh for the non-self-consistent bands, spin-polarised): 6.5 to 8.9 min each on 8 vCPUs (Intel Xeon).", "Together these used 2.3 vCPU-hours."]}}